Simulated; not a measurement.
{"formula": "AuOCl", "space_group": "R-3", "property": "dielectric response", "method": {"name": "r²SCAN perturbation theory, at 0 K", "program": "dft", "known_error": "In our tests against measurements, in r²SCAN, electronic permittivities over 5, in transition metals' compounds, were typically 16% too high (12 crystals), and static ones under 20 in those compounds were 13% off (10, mostly measured at room temperature)."}, "notes": ["In our tests on crystals that have gaps under 1.5 eV and no Pb or Bi, the electronic permittivity was up to 40% off.", "The indices and the reflectance, at normal incidence, hold well below the gap and above the vibrations, and the polarisability is by Clausius and Mossotti's relation. A single permittivity is a mean over directions, and the single index and the reflectance follow from the mean electronic permittivity. The principal indices are listed lowest first, and the birefringence is their spread.", "Tensors have x along a and y in the plane of a and b, and a Born tensor is that of the atom at its site's listed position, with a row for each direction of the field.", "The listed frequencies are harmonic, at Γ and transverse, with each degenerate set given once. Stability away from Γ wasn't calculated.", "The values leave out spin–orbit coupling.", "The remaining notes are on the crystal's structure and ground state.", "In our tests on compounds of Rh, Ir, Pd, Pt or Au with oxygen or a halogen, the gap in r²SCAN was typically 30 to 50% narrower than HSE06's, which may itself be too wide."], "caution": "Some of these results are doubtful; see the notes after them.", "values": {"static_permittivity": 6.62, "electronic_permittivity": 5.72, "ionic_permittivity": 0.89, "refractive_index": 2.39, "principal_refractive_indices": [2.324, 2.324, 2.523], "birefringence": 0.199, "reflectance_below_the_gap": 0.168, "electronic_polarisability_Å3_per_formula_unit": 8.51, "static_permittivity_tensor": [[6.21, 0, 0], [0, 6.21, 0], [0, 0, 7.43]], "electronic_permittivity_tensor": [[5.4, 0, 0], [0, 5.4, 0], [0, 0, 6.37]], "born_charges_e": [{"site": "Au", "mean": 2.04, "tensor": [[2.23, -0.92, 1.33], [-0.97, 1.6, 0.25], [1.4, 0.07, 2.3]]}, {"site": "O", "mean": -1.35, "tensor": [[-1.04, 0.26, -0.88], [0.27, -1.84, -0.14], [-1.0, -0.43, -1.17]]}, {"site": "Cl", "mean": -0.69, "tensor": [[-0.38, 0.02, 0.02], [0.07, -0.57, 0.49], [-0.1, 0.42, -1.13]]}], "infrared_active_frequencies_cm-1": [74, 75, 91, 102, 124, 126, 146, 164, 363, 368, 390, 437, 550, 556, 598, 625], "permittivity_that_each_adds": [0.03, 0.1, 0.01, 0.04, 0.03, 0.0, 0.05, 0.0, 0.11, 0.01, 0.04, 0.0, 0.15, 0.14, 0.02, 0.16], "other_optical_frequencies_cm-1": [68, 71, 100, 105, 120, 133, 136, 143, 170, 199, 369, 373, 411, 414, 519, 528, 624, 635], "highest_polar_longitudinal_frequency_cm-1": 641}, "structure": {"cell": {"a": 13.684, "c": 6.468}, "sites": [["Au", "18f", 0.0588, 0.4698, 0.1733], ["O", "18f", 0.0118, 0.5857, 0.1165], ["Cl", "18f", 0.0681, 0.1822, 0.8009]], "relaxed_in": "r²SCAN", "starting_structure": "a measured one from the Crystallography Open Database"}, "ground_state": {"method": "r²SCAN", "program": "dft", "energy_above_hull_meV_per_atom": 0, "magnetic_order": "none"}, "notes_on_the_results": {"notes": ["The k-mesh may be coarse for the vibrations. It wasn't refined further, since a small error in their forces would change the static permittivity by under 4%.", "The least direct gap is only 1.44 eV in r²SCAN, whose gaps are usually too narrow, so the electronic permittivity and the figures that grow with it may be too large. In our tests r²SCAN's ε∞ was 7% above measurement in GaAs, but 29% in Cu₂O, whose band edge has d states.", "Of the 0.89 that the ions add to the mean permittivity, 0.16 comes from the vibration at 625 cm⁻¹ (kinetic energy 92% O), 0.15 from that at 550 cm⁻¹ (92% O) and 0.14 from that at 556 cm⁻¹ (94% O). The lowest vibration that adds 0.1 or more is at 363 cm⁻¹ (82% Cl and 11% Au), and adds 0.11. The polar vibrations' mean frequency, weighted by what each adds and taken over inverse squares, is 171 cm⁻¹. That leaves out those under 75 cm⁻¹, which together add only 0.03.", "The lowest optical vibration's kinetic energy is 55% Au and 38% Cl, and the highest one's 97% O.", "The structure's symmetry forbids piezoelectricity."]}, "run_times": {"this_property": ["r²SCAN DFPT Γ-point phonons, permittivity and Born charges with their ground state (18 atoms, 80 k-points, further k-points of its own for the field's response): 88 s on 16 vCPUs (Intel Xeon)."]}}